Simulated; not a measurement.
{"formula": "Li2CuO2F", "space_group": "C2/m", "property": "refractive index and optical absorption", "method": {"name": "r²SCAN by independent particles, moved to HSE06's gap, without excitons, local fields, phonons or spin–orbit coupling", "program": "dft"}, "notes": ["The onsets share the error of HSE06's gap. In our one test on a compound with trivalent Cu, Ag or Au, the mixed-valent AgO, HSE06's gap was a few tenths of an eV narrower than the measured one, though it often overstates other metals' gaps between d levels.", "Coordinates of k are in the reciprocal axes of the conventional cell.", "The remaining notes are on the crystal's structure and ground state.", "In our tests on oxides and fluorides of Cu or Ag that is beyond divalent, the gap in r²SCAN was typically 45 to 65% narrower than HSE06's, which may itself be too wide."], "caution": "Some of these results are doubtful; see the notes after them.", "values": {"refractive_index_at_long_wavelengths": 2.05, "electronic_permittivity": 4.21, "refractive_index_at_589_nm": 2.18, "refractive_index_at_589_nm_by_polarisation": {"perpendicular to the bc plane": 1.66, "along c": 2.26, "along b": 2.52}, "birefringence_at_long_wavelengths": 0.719, "birefringence_at_589_nm": 0.867, "abbe_number": null, "onset_of_direct_absorption_at_1_per_μm_eV": 2.94, "onset_above_band_gap_eV": 0.44, "onset_of_direct_absorption_at_10_per_μm_eV": 3.4, "direct_absorption_at_589_nm_per_μm": 0, "efficiency_of_an_ideal_solar_cell_0.5_μm_thick_by_direct_absorption_percent": 4.1}, "structure": {"cell": {"a": 5.582, "b": 2.705, "c": 14.538, "beta": 100.76}, "sites": [["Li", "2a", 0, 0, 0], ["Li", "2d", 0, 0.5, 0.5], ["Li", "4i", 0.1743, 0, 0.8375], ["Cu", "4i", 0.343, 0, 0.6692], ["O", "4i", 0.1611, 0, 0.2465], ["O", "4i", 0.1537, 0, 0.4152], ["F", "4i", 0.3892, 0, 0.0793]], "relaxed_in": "r²SCAN", "starting_structure": "a calculated one, made by putting other elements into a structure from the Materials Project or the Crystallography Open Database and relaxing it with the learned potential PET-OMat"}, "ground_state": {"method": "r²SCAN", "program": "dft", "energy_above_hull_meV_per_atom": 33, "magnetic_order": "none"}, "notes_on_the_results": {"notes": ["The shift to HSE06's gap, of 1.68 eV, is probably set by d or f levels. It would then be false for the other transitions, and this spectrum far from the real one.", "Every transition is moved up by 1.68 eV, which makes the least direct gap 2.92 eV, as in HSE06. The band gap in HSE06 is 2.50 eV, and without phonons nothing is absorbed between the two.", "The transition across r²SCAN's least direct gap, at a point near k = (0.12, 0.33, 0.1), is forbidden or nearly so: its Kane energy 2|p|²/m is under 0.01 eV. The first transition at that point whose mean Kane energy is 1 eV or more lies 2.20 eV higher.", "Some polarisation reaches 1 per μm at 2.92 eV, and at 3.12 eV all of them do, a spread of 0.20 eV. The first polarisation lies at 44° from c and the last at 20° from c, 64° apart.", "Up to 10 eV, the mean ε₂, smoothed by 0.1 eV, has peaks of 10 at 4.7 eV, 2.5 at 6.8 eV and 1.1 at 8.4 eV.", "The mean index rises by 0.1156 from 656 to 486 nm, for an Abbe number of 10.2, which doesn't count, since with phonons the crystal would absorb some of that light across its indirect gap.", "Sunlight (AM1.5G) offers 6.2 mA/cm² above the band gap of 2.50 eV, of which a film 500 nm thick on a mirror, with no reflection at its front, absorbs 2.0 by direct transitions. With only the radiative loss of a perfect absorber with that gap, a film's efficiency would be 4.1%. With so indirect a gap a real film also absorbs with a phonon's help, as silicon does, and could be far more efficient. That is as uncertain as the absorption near the edge.", "The shift exceeds the gap that it corrects, so the strength of the absorption near the edge is uncertain.", "If this gap lies between the filled and the empty d levels of Cu, HSE06 may overstate it, since in pyrite it sets such levels over 1 eV farther apart than GW does (Zhang and Jiang, 2021, Front. Chem. 9, 747972). The onsets would then be too high, and the index too low.", "In hindsight, the test on AgO probably shows no error of HSE06's."], "on_the_method": {"known_error": "In our test on pyrite, in which so large a shift was set by d levels, this method put the edge of absorption over 1 eV too high."}}, "run_times": {"this_property": ["HSE06 single point with band energies (12 atoms, 150 k-points, bands at 7 k-points): 10 s on 16 vCPUs (AMD EPYC).", "r²SCAN single point with independent-particle optics (12 atoms, 392 k-points, 196-point k-mesh for the optics, 73 bands, k·p interpolation between the k-points): 33 s on 4 vCPUs (AMD EPYC).", "r²SCAN single point with independent-particle optics (12 atoms, 392 k-points, 1 k-point for the optics, 15 empty bands): 18 s on 4 vCPUs (AMD EPYC).", "Together these used 6.1 vCPU-minutes."]}}